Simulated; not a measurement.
{"formula": "Ca2TaVO6", "space_group": "P2_1/c", "property": "electronic permittivity and Born charges", "method": {"name": "HSE06 perturbation theory, with the ions held, on the structure from r²SCAN+U (U = 1 eV on V), in its magnetic order and averaged over that order's domains", "program": "dft", "known_error": "In our tests of HSE06 on 15 magnetic insulators, beside four in which it gave no value or didn't finish, the electronic permittivity was typically 6% from the measured one, and no crystal's mean error was much over 10%, except in two compounds of Eu, whose values were 20 and 51% too high."}, "notes": ["The indices and the reflectance, at normal incidence, hold well below the gap and above the vibrations, and the polarisability is by Clausius and Mossotti's relation. A single permittivity is a mean over directions, and the single index and the reflectance follow from the mean electronic permittivity. The principal indices are listed lowest first, and the birefringence is their spread.", "Tensors have x along a and y in the plane of a and b, and a Born tensor is that of the atom at its site's listed position, with a row for each direction of the field. An element's sites are numbered in the structure's order.", "The structure's stability wasn't tested in HSE06.", "The values leave out spin–orbit coupling.", "The remaining notes are on the crystal's structure and ground state.", "In our tests on oxides, the gap in r²SCAN with a U missed measured ones by 0.5 eV on average, and was about as often too wide as too narrow.", "r²SCAN+U can choose the wrong magnetic order, or give one to a crystal that really has none."], "caution": "Some of these results are doubtful; see the notes after them.", "structure": {"cell": {"a": 5.443, "b": 5.566, "c": 9.422, "beta": 125.26}, "sites": [["Ca", "4e", 0.2629, 0.0476, 0.7509], ["Ta", "2a", 0, 0, 0], ["V", "2d", 0.5, 0, 0.5], ["O", "4e", 0.1625, 0.0257, 0.25], ["O", "4e", 0.2476, 0.7129, 0.0484], ["O", "4e", 0.3382, 0.2066, 0.0443]], "relaxed_in": "r²SCAN+U (U = 1 eV on V)", "starting_structure": "a calculated one from the Alexandria database"}, "values": {"electronic_permittivity": 4.44, "refractive_index": 2.11, "principal_refractive_indices": [2.091, 2.113, 2.114], "birefringence": 0.023, "reflectance_below_the_gap": 0.127, "electronic_polarisability_Å3_per_formula_unit": 14.9, "electronic_permittivity_tensor": [[4.38, 0, 0.02], [0, 4.47, 0], [0.02, 0, 4.46]], "born_charges_e": [{"site": "Ca", "mean": 2.45, "tensor": [[2.47, -0.07, 0.04], [-0.21, 2.46, 0], [-0.04, -0.03, 2.42]]}, {"site": "Ta", "mean": 6.93, "tensor": [[6.87, -0.4, 0.63], [0.35, 6.97, 0.01], [-0.51, 0.11, 6.96]]}, {"site": "V", "mean": 4.03, "tensor": [[3.66, -0.64, -0.27], [-0.2, 4.08, 0.11], [0.39, -0.12, 4.34]]}, {"site": "O1", "mean": -2.68, "tensor": [[-1.83, 0.02, 0.16], [-0.09, -1.71, -0.09], [0.32, -0.05, -4.5]]}, {"site": "O2", "mean": -2.59, "tensor": [[-2.72, 1.28, -0.22], [1.17, -3.28, 0.32], [-0.09, 0.23, -1.76]]}, {"site": "O3", "mean": -2.66, "tensor": [[-3.19, -1.31, -0.16], [-1.4, -2.99, -0.04], [-0.13, 0.03, -1.81]]}]}, "ground_state": {"method": "r²SCAN+U", "program": "dft", "energy_above_hull_meV_per_atom": 0, "magnetic_order": "antiferromagnetic"}, "notes_on_the_results": {"notes": ["Where the gap without exact exchange is narrow or closed, as it is here, HSE06's electronic permittivity can be far off."]}, "run_times": {"this_property": ["HSE06 single point (40 atoms, 16 k-points, spin-polarised): 3.5 h on 16 vCPUs (AMD EPYC).", "HSE06 DFPT permittivity and Born charges with their ground state (40 atoms, 16 k-points, further k-points of its own for the field's response, spin-polarised): 23 min on 32 vCPUs (AMD EPYC).", "Together these used 68 vCPU-hours."]}}